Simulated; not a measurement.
{"formula": "AgBiW2O8", "space_group": "C2/m", "property": "electronic permittivity and Born charges", "method": {"name": "HSE06 perturbation theory, with the ions held, on the structure from r²SCAN", "program": "dft", "known_error": "In our tests of HSE06 on 19 crystals without moments, the electronic permittivity was typically 2% from the measured one, and at worst 35% too low."}, "notes": ["The indices and the reflectance, at normal incidence, hold well below the gap and above the vibrations, and the polarisability is by Clausius and Mossotti's relation. A single permittivity is a mean over directions, and the single index and the reflectance follow from the mean electronic permittivity. The principal indices are listed lowest first, and the birefringence is their spread.", "Tensors have x along a and y in the plane of a and b, and a Born tensor is that of the atom at its site's listed position, with a row for each direction of the field. An element's sites are numbered in the structure's order.", "The structure's stability wasn't tested in HSE06.", "The values leave out spin–orbit coupling.", "The remaining notes are on the crystal's structure and ground state.", "r²SCAN puts Cu's and Ag's filled d levels too high, so such a compound's gap is typically 0.8 to 1.5 eV too narrow, and can close.", "With spin–orbit coupling a gap in r²SCAN is usually too narrow, so it needn't be nearer the real one than the gap without."], "structure": {"cell": {"a": 10.181, "b": 11.058, "c": 7.271, "beta": 128.21}, "sites": [["Ag", "4i", 0.1973, 0, 0.5128], ["Bi", "4g", 0, 0.2147, 0], ["W", "4h", 0, 0.3412, 0.5], ["W", "4i", 0.2838, 0, 0.0199], ["O", "4i", 0.0596, 0, 0.8402], ["O", "4i", 0.4798, 0, 0.66], ["O", "8j", 0.0547, 0.2437, 0.3631], ["O", "8j", 0.1732, 0.3752, 0.0956], ["O", "8j", 0.2231, 0.3789, 0.7644]], "relaxed_in": "r²SCAN", "starting_structure": "a calculated one from the Materials Project"}, "values": {"electronic_permittivity": 4.82, "refractive_index": 2.2, "principal_refractive_indices": [2.146, 2.208, 2.232], "birefringence": 0.085, "reflectance_below_the_gap": 0.14, "electronic_polarisability_Å3_per_formula_unit": 21.5, "electronic_permittivity_tensor": [[4.98, 0, -0.01], [0, 4.61, 0], [-0.01, 0, 4.88]], "born_charges_e": [{"site": "Ag", "mean": 1.46, "tensor": [[1.61, 0, 0.25], [0, 1.16, 0], [0.15, 0, 1.63]]}, {"site": "Bi", "mean": 5.86, "tensor": [[6.44, 0, -0.38], [0, 5.8, 0], [-0.01, 0, 5.34]]}, {"site": "W1", "mean": 6.06, "tensor": [[5.53, 0, 0.18], [0, 5.15, 0], [-0.42, 0, 7.51]]}, {"site": "W2", "mean": 6.2, "tensor": [[6.15, 0, -0.58], [0, 6.72, 0], [-0.08, 0, 5.72]]}, {"site": "O1", "mean": -2.35, "tensor": [[-3.25, 0, -1.15], [0, -1.76, 0], [-1.44, 0, -2.03]]}, {"site": "O2", "mean": -2.44, "tensor": [[-1.91, 0, -0.34], [0, -2.43, 0], [-0.22, 0, -2.97]]}, {"site": "O3", "mean": -2.33, "tensor": [[-2.36, 1.28, 1.64], [1.17, -1.74, -0.77], [1.75, -1.22, -2.89]]}, {"site": "O4", "mean": -2.4, "tensor": [[-2.31, -2.05, 0.41], [-1.77, -3.52, 0.3], [0.49, 0.41, -1.37]]}, {"site": "O5", "mean": -2.67, "tensor": [[-2.62, 0.6, -1.04], [0.83, -2.05, -0.54], [-1.24, -0.58, -3.34]]}]}, "ground_state": {"method": "r²SCAN", "program": "dft", "energy_above_hull_meV_per_atom": 0, "magnetic_order": "none"}, "run_times": {"this_property": ["HSE06 single point (24 atoms, 16 k-points): 28 s on 16 vCPUs (AMD EPYC).", "HSE06 DFPT permittivity and Born charges with their ground state (24 atoms, 16 k-points, further k-points of its own for the field's response): 2.3 min on 16 vCPUs (AMD EPYC).", "Together these used 45 vCPU-minutes."]}}